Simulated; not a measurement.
{"property": "binding of a point defect to a dislocation", "host": "ZnS", "host_structure": "zinc-blende", "dislocation": "30° Shockley partial", "burgers_vector": "1/6⟨112⟩, 2.20 Å long", "line": "⟨110⟩", "glide_plane": "{111}", "core": "Zn core", "form": "glide set, unreconstructed", "defect": "interstitial Cl", "series": ["Interstitials at the 30° Shockley partial (Zn core) in ZnS, by defect", "Interstitial Cl at the dislocations of ZnS, by dislocation"], "definition": "The defect's energy in the perfect crystal less that at its best place found at the core, each over the same cell without it, so that a positive value means attraction. The defect is defined by the atoms added and removed, and may take any shape. The main value has the Fermi level at the middle of each method's own gap, and on each side the charge that HSE06 makes stable there, among those found. The cores' own bands keep their filling.", "cell": "A periodic cell of 576 atoms, 15.2 Å long along the line, has two straight dislocations of opposite sign, joined by a ribbon of intrinsic stacking fault. Each lies 18 Å from the nearest other, and the cell was strained to cancel its mean stress, except along the line. The two cores are chemically unlike, and can carry opposite charges, which shifts each one's electrostatic potential. One dislocation takes the defect.", "method": "Plane-wave PAW DFT in our DFT code, at 0 K, with no vibrations or spin–orbit coupling. Every run has a cutoff of 330 eV (the middle of its fade, and below the program's default for many elements) and Gaussian smearing of 0.01 eV. r²SCAN relaxed the structures, at its own lattice. The values in HSE06 and a dielectric-dependent r²SCAN hybrid (18.4% exact exchange, which is 1/ε∞ in r²SCAN) are single points on those. Each supercell's energy follows our DFT code's search for lower electronic states, magnetic ones included. The reference is a perfect supercell of 576 atoms with the same length along the line. Forces are under 0.02 eV/Å, at the k-point (¼, ¼, ¼). Charged cells have Kumagai and Oba's correction, with r²SCAN's static permittivity (a mean of 8.5), and the two cells are aligned by the potential at the atoms farthest from the cores. A charge counts only where our own test finds its carriers bound to the defect, and not spread through the cell or along a core. A carrier that only a hybrid's own relaxation would trap is missed.", "search": "At the core the learned potential PET-MAD made 96 relaxations, from unlike hollows and other places and from random leaps. At each charge of the main search another learned potential relaxed 76 starts. DFT relaxed 21 structures: the lowest of those, and at other charges its own lowest and some with a bond opened. The perfect crystal was searched likewise, with 16 in DFT.", "known_errors": "This kind of calculation missed its small check against measurements. In Si, r²SCAN binds neutral O 44% and neutral B 90% more strongly than measured, and neutral Au 53% more weakly, though measurements average over sites. A weaker check of sites, mostly against images of nitride alloys, passed with 9 of 10: in eight cases in GaN, AlN and diamond (four from one experiment) r²SCAN puts the solute on the observed side of the core, as its size alone would, and in GaN it picks the dislocation that gathers more Al, but not the one that gathers more Mg. Binding energies in other hosts, and the charge levels, are unchecked. In 15 repeats, a cell with 1.8 times the atoms changed r²SCAN's binding by 0.025 eV (3%) on average, and by up to 0.08 eV (20%) for a charged dopant in GaAs. In 5, a longer line changed it by 0.016 eV (1%) on average. In 29 random cases, two searches from different seeds, one twice as wide and neither with exchanges of atoms, gave main values within 0.05 eV in 25. For a vacancy and an interstitial in SiC they differed by 0.6 and 0.7 eV (19 and 66%). In 6 cases the energy at some charge differed by over 0.1 eV, so the other charges and the levels are less sure. On 67 bindings in 14 semiconductors, r²SCAN in VASP differed by 0.024 eV (2%) on average, and at most by 0.18 eV (43%), for Cu in InP. That leaves out five in which VASP ended in another spin state, and those in which it gave no value. In 58 tests of r²SCAN, PBEsol and RPBE on small cells, these settings gave forces within 0.5% of those at 600 eV with the default cores.", "doubts": ["A charged defect's binding here includes the electrostatic potential of a charged line, which depends on the distance to the other core, and in a real crystal on its screening.", "Some of these results are doubtful; see the notes after them."], "charge": {"at_the_core": -1, "in_the_perfect_crystal": 1}, "binding_energy_eV": {"r²SCAN": 2.79, "HSE06": 2.5, "dielectric-dependent r²SCAN hybrid": 2.72}, "agreement": "All find attraction. They span 0.29 eV, or 11% of their mean size.", "by_charge": {"+3": {"r²SCAN at the core": "changes the other dislocation's bonds, probably by passing carriers to it", "r²SCAN in the perfect crystal": "leaves holes in a band"}, "+2": {"r²SCAN at the core": "not calculated", "r²SCAN in the perfect crystal": "leaves holes in a band"}, "+1": {"r²SCAN at the core": "3 Zn + 1 S at 2.46–3.04 Å, 0.0 μB", "r²SCAN in the perfect crystal": "3 Zn + 1 S at 2.39–2.74 Å, 0.0 μB", "binding_eV": {"r²SCAN": 0.66, "HSE06": 0.58}}, "0": {"r²SCAN at the core": "leaves holes in a band", "r²SCAN in the perfect crystal": "2 Zn + 1 S at 2.24–2.53 Å, 1.0 μB"}, "−1": {"r²SCAN at the core": "3 Zn at 2.24–2.50 Å, 0.0 μB", "r²SCAN in the perfect crystal": "4 Zn + 5 S at 2.36–2.94 Å, 0.0 μB", "binding_eV": {"r²SCAN": 3.01, "HSE06": 3.03}}, "−2": {"r²SCAN at the core": "4 Zn + 2 S at 2.35–2.92 Å, 1.0 μB, but not stable while the clean core is neutral, so the core itself may hold these carriers", "r²SCAN in the perfect crystal": "not calculated"}, "−3": {"r²SCAN at the core": "4 Zn + 2 S at 2.36–2.92 Å, 0.0 μB, but not stable while the clean core is neutral, so the core itself may hold these carriers", "r²SCAN in the perfect crystal": "not calculated"}}, "charge_levels": {"about": "Transitions between the charges that count, in eV above the perfect crystal's valence edge, so with no shallow, hydrogen-like ones. HSE06 has only the charges that r²SCAN makes stable, or nearly so, in or near its gap, at the core or in the crystal. The core's are given only within the window in which the clean core stays neutral, as judged by the clean array's bands and by opening or forming a bond to trap two carriers, with like trials of one.", "r²SCAN": {"crystal's_gap": 2.71, "in_the_perfect_crystal": {"+1/−1": 1.46}, "window": [0.99, 1.88], "at_the_core": "none found", "binding_eV_with_the_Fermi_level_at_the_window's_ends": [2.06, 3.01]}, "HSE06": {"crystal's_gap": 3.38, "in_the_perfect_crystal": {"+1/−1": 1.96}, "window": [1.05, 2.42], "at_the_core": "none found", "binding_eV_with_the_Fermi_level_at_the_window's_ends": [1.22, 3.03]}}, "by_place": {"about": "r²SCAN's binding at each unlike place that it relaxed, with the charge −1 there and in the perfect crystal.", "columns": ["x from the core's middle (Å)", "y", "the clean site's volume (% over the crystal's)", "nearest atoms", "binding (eV)"], "rows": [[-2.4, -0.6, 3.5, "3 Zn at 2.24–2.50 Å", 3.01], [0.1, -1.4, 6.9, "4 Zn + 2 S at 2.33–2.91 Å", 2.87], [-2.1, -1.0, 3.5, "2 Zn at 2.25–2.40 Å", 2.71], [1.2, -0.8, 6.4, "4 Zn + 2 S at 2.45–3.06 Å", 2.33], [1.4, -1.0, 6.4, "4 Zn at 2.44–2.90 Å", 2.14]]}, "structures_in_r²SCAN": {"about": "Of the main states. Atoms are given in Å from the guest, with z along the line, and at the core y normal to {111}. The crystal's nearest neighbours are 2.33 Å apart. An interstitial's clean site is the six nearest atoms of the clean cell. A Löwdin charge depends on its basis, and suits only a comparison of the two places.", "clean_core": {"period_ang": 3.81, "in_7.62_ang_of_line": {"rings_of_3_4_5_or_7_atoms": {}, "atoms_without_their_four_usual_neighbours": {"Zn bonded to 3 S": 2}}, "shortest_and_longest_bonds_ang": {"Zn–S": [2.24, 2.41]}, "least_and_greatest_bond_angle_deg": [95, 126]}, "at_the_core": {"ang_from_the_core's_middle": 2.5, "side": "away from the extra half-plane (stretched)", "clean_site's_Voronoi_volume_percent_over_the_crystal's": 3.5, "electron's_potential_energy_at_the_clean_site_over_the_far_atoms'_eV": -0.66, "nearest_atoms": "3 Zn at 2.24–2.50 Å", "host_atoms_that_moved_over_0.3_bonds": 3, "Lowdin_charge_e": -0.65, "moment_added_to_the_cell_muB": 0.0, "charge_correction_eV": 0.09, "atoms": ["Cl 0.00 0.00 0.00", "Zn -1.09 0.88 -1.75", "Zn 2.30 0.68 0.60", "Zn -0.63 0.67 2.32", "S 1.42 -0.35 2.43", "S 0.45 -0.22 -3.10", "Zn 0.94 -2.59 1.55", "S -3.01 -0.20 -1.16", "S -0.92 3.11 -1.45", "Zn 0.75 -2.54 -2.49", "Zn -2.57 -2.50 -0.76", "S -1.33 -3.22 1.19", "S 1.93 -3.20 -0.50", "S 2.37 2.96 0.36", "S -2.71 -0.19 2.75", "S -0.81 2.96 2.42", "Zn -3.93 0.60 0.84"]}, "in_the_perfect_crystal": {"nearest_atoms": "3 Zn + 1 S at 2.39–2.74 Å", "host_atoms_that_moved_over_0.3_bonds": 2, "Lowdin_charge_e": -0.6, "moment_added_to_the_cell_muB": 0.0, "charge_correction_eV": 0.08, "atoms": ["Cl 0.00 0.00 0.00", "Zn -0.78 0.98 2.04", "Zn -0.64 0.90 -2.24", "Zn 0.56 -2.45 -0.21", "S 2.40 0.02 -1.32", "Zn 3.06 1.29 0.33", "S -2.87 0.09 1.81", "S -2.79 0.08 -2.08", "S -1.67 -3.05 -0.17", "S 0.56 0.11 3.69", "S -0.56 3.25 1.79", "S -0.53 3.19 -2.03", "S 1.66 -2.99 1.73", "Zn -2.76 -2.25 1.75", "Zn -3.87 0.88 -0.16", "S 0.54 0.06 -4.05", "S 1.66 -3.10 -2.14", "Zn -2.76 -2.26 -2.09"]}}, "notes_on_the_results": {"doubts": ["Atoms over two bonds from the defect moved by up to 1.1 Å, so the core has shifted or been rebuilt, and the value holds for one defect in each 15 Å of line."]}, "run_times": ["r²SCAN relaxation of the host alone in the dipole's cell, with a search for lower electronic states, in our DFT code (576 atoms): 43 s on one H100.", "a search of a defect's sites and shapes, with the learned potential PET-MAD, 2 runs (576 atoms): 471 to 827 s each on 16 vCPUs (AMD EPYC 9755).", "r²SCAN relaxation of the defect in the dipole's cell, with a search for lower electronic states, in our DFT code, 21 runs (577 atoms): 41 to 390 s each on one H100.", "relaxations with a learned potential, and not DFT, 12 runs (577 atoms): 9 to 30 s each on one shared H100.", "r²SCAN relaxation of the host after the guest has left, in the dipole's cell, with a search for lower electronic states, in our DFT code, 8 runs (576 atoms): 42 to 63 s each on one H100.", "HSE06 single point of the defect in the dipole's cell, with a search for lower electronic states, in our DFT code, 4 runs (577 atoms): 88 to 92 s each on one H100.", "HSE06 single point of the host alone in the dipole's cell, with a search for lower electronic states, in our DFT code (576 atoms): 93 s on one H100.", "r²SCAN relaxation of carriers that the clean core traps, in the dipole's cell, with a search for lower electronic states, in our DFT code, 6 runs (576 atoms): 62 to 359 s each on one H100.", "HSE06 single point of carriers that the clean core traps, in the dipole's cell, with a search for lower electronic states, in our DFT code, 3 runs (576 atoms): 88 to 90 s each on one H100.", "dielectric-dependent r²SCAN hybrid single point of the defect in the dipole's cell, with a search for lower electronic states, in our DFT code (577 atoms): 126 s on one H100.", "dielectric-dependent r²SCAN hybrid single point of the host alone in the dipole's cell, with a search for lower electronic states, in our DFT code (576 atoms): 127 s on one H100.", "r²SCAN relaxation of the host alone in the perfect supercell, with a search for lower electronic states, in our DFT code (576 atoms): 36 s on one H100.", "r²SCAN relaxation of the defect in the perfect supercell, with a search for lower electronic states, in our DFT code, 16 runs (577 atoms): 40 to 200 s each on one H100.", "HSE06 single point of the defect in the perfect supercell, with a search for lower electronic states, in our DFT code, 2 runs (577 atoms): 88 to 89 s each on one H100.", "HSE06 single point of the host alone in the perfect supercell, with a search for lower electronic states, in our DFT code (576 atoms): 92 s on one H100.", "dielectric-dependent r²SCAN hybrid single point of the defect in the perfect supercell, with a search for lower electronic states, in our DFT code (577 atoms): 127 s on one H100.", "dielectric-dependent r²SCAN hybrid single point of the host alone in the perfect supercell, with a search for lower electronic states, in our DFT code (576 atoms): 130 s on one H100."]}